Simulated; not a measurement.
{"formula": "CeRu2CP", "space_group": "Cmcm", "property": "a calculation that gave no result", "of": {"calculation": "magnetocrystalline anisotropy", "settings": {"functional": "r2SCAN", "self-consistent": false}}, "method": {"name": "magnetocrystalline anisotropy, for the crystal as relaxed in r²SCAN", "program": "dft"}, "notes": ["The remaining notes are on the crystal's structure and ground state.", "r²SCAN leaves the 4f electron of trivalent Ce at the Fermi level, which can make an insulator a metal. A partly filled 4f shell has several states in r²SCAN, and a calculation can end in one that is up to 0.1 eV per atom above the lowest.", "r²SCAN can give a metal moments that are too large, or that the real one lacks, and can choose the wrong order."], "caution": "The crystal's structure or ground state is in some doubt; see the notes after the results.", "structure": {"cell": {"a": 3.876, "b": 11.026, "c": 7.073}, "sites": [["Ce", "4c", 0, 0.4509, 0.25], ["Ru", "8f", 0, 0.1662, 0.0534], ["C", "4a", 0, 0, 0], ["P", "4c", 0, 0.7281, 0.25]], "relaxed_in": "r²SCAN", "starting_structure": "a calculated one from the Materials Project"}, "ground_state": {"method": "r²SCAN", "program": "dft", "energy_above_hull_meV_per_atom": 0, "magnetic_order": "antiferromagnetic", "kind_of_order_is_decided_in_this_method": false}, "notes_on_the_results": {"notes": ["The anisotropy is not settled, since the spins' response to spin–orbit coupling could not be solved.", "The remaining notes are on the crystal's structure and ground state.", "The magnetic order is undecided, since the lowest states are too close to rank with confidence."]}, "run_times": {"this_calculation": ["r²SCAN single point with force-theorem magnetic anisotropy, stopped by an error (20 atoms, 144 k-points, spin-polarised): 2.0 min on 16 vCPUs (AMD EPYC)."]}}